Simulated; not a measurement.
{"formula": "CeCuInS3", "space_group": "Cmcm", "property": "band gap", "method": {"name": "HSE06, without phonons or spin–orbit coupling, but for the values that name the coupling", "program": "dft", "known_error": "In our three tests on gaps that end in an empty f level, HSE06 without spin–orbit coupling lay 0 to 1.1 eV above the measured optical gap."}, "notes": ["Coordinates of k are in the reciprocal axes of the conventional cell.", "The remaining notes are on the crystal's structure and ground state.", "r²SCAN leaves the 4f electron of trivalent Ce at the Fermi level, which can make an insulator a metal. A partly filled 4f shell has several states in r²SCAN, and a calculation can end in one that is up to 0.1 eV per atom above the lowest."], "caution": "The crystal's structure or ground state is in some doubt; see the notes after the results.", "structure": {"cell": {"a": 3.985, "b": 13.763, "c": 10.438}, "sites": [["Ce", "4a", 0, 0, 0], ["Cu", "4c", 0, 0.4674, 0.25], ["In", "4c", 0, 0.7468, 0.25], ["S", "4c", 0, 0.063, 0.25], ["S", "8f", 0, 0.3742, 0.0681]], "relaxed_in": "r²SCAN", "starting_structure": "a calculated one from the Alexandria database"}, "values": {"band_gap_eV": 1.02, "gap_type": "indirect", "valence_top_at": "Γ", "conduction_bottom_at": "zone-boundary point k = (0.5, 0.5, 0)", "least_direct_gap_eV": 1.15, "least_direct_gap_at": "Γ", "band_gap_with_spin_orbit_eV": 0.94}, "ground_state": {"method": "r²SCAN", "program": "dft", "energy_above_hull_meV_per_atom": 126, "band_gap_eV": 0.44, "magnetic_order": "none"}, "notes_on_the_results": {"notes": ["The gap with spin–orbit coupling is HSE06's, less the 0.08 eV that the coupling takes from the gap in r²SCAN on this structure.", "The remaining notes are on the crystal's structure and ground state.", "Its Ce comes out tetravalent, with no moment, which is doubtful in a compound without N, O, F or Cl: in our tests Ce was trivalent in all 30 such compounds that had a gap and a measured structure, though most of their formulas ask for that. So the real crystal, if it exists, may have moments on Ce, and then a narrower gap or none, whatever the method's usual error."]}, "run_times": {"this_property": ["HSE06 single point with band energies (12 atoms, 81 k-points, bands at 7 k-points): 4.7 min on 16 vCPUs (Intel Xeon).", "r²SCAN+SOC single point with band energies (12 atoms, 81 k-points, with a search for the band edges over many further k-points): 22 s on 16 vCPUs (Intel Xeon).", "Together these used 80 vCPU-minutes.", "Of these, the runs added for a study of the band edges with spin–orbit coupling (methods run: r²SCAN+SOC) used 5.9 vCPU-minutes.", "A calculation may also rest on runs that weren't added for it."]}}